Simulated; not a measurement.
{"formula": "Pb2ZrTiO6", "space_group": "Cc", "property": "orbital make-up of the electronic states", "method": {"name": "r²SCAN, with Löwdin's projections of the states", "program": "our DFT code", "known_error": "In our tests on 61 crystals, our DFT code and VASP agreed within 0.05 eV on a centre and 1 point on a share nine times in ten, but another choice of orbitals often changes a share by 10 to 60% of itself, and typically moves a centre by 0.1 eV, or by 0.3 for an early metal's d and 0.7 for a metal's p."}, "notes": ["Our DFT code projects the states on free atoms' orbitals, made orthogonal by Löwdin's method, and our own script averages over energy, so counts and shares are approximate.", "A shell's centre is the mean energy of the middle 80% of its filled states, over all its element's atoms, and its marks are the means around their 10% and 90% points. Its count includes its share of the bonds, so a formally empty shell has one too.", "What a shell has below the lowest energy that is counted, as in the 2s bands of N, O and F, is left out, so its count can be short.", "Energies are from the valence-band top, and states are counted down to −12 eV, or −17 for Pb 6s. A shell may have gaps between its marks, so its centre is a mean and needn't be a level. Weight in a distant band can pull a mark far out, and the centre too.", "The shares of the highest filled and the lowest empty state are means over any states that are degenerate with them. Those within 0.3 eV can differ, since a flatter band nearby can outweigh that state.", "The rest of the states lies in shells that aren't named, such as most elements' outer s, or in no orbital, as between the atoms. Most metals' empty p shells aren't projected on, so their neighbours' counts and shares take in part of that weight.", "These states are calculated without spin–orbit coupling, which would split Pb 6p.", "The remaining notes are on the crystal's structure and ground state.", "In a wide-gap oxide of Ti, V, Nb, Ta, Mo or W, the gap in r²SCAN is typically 0 to 15% below the measured edge of absorption, by our tests.", "With spin–orbit coupling a gap in r²SCAN is usually too narrow, so it needn't be nearer the real one than the gap without."], "caution": "The crystal's structure or ground state is in some doubt; see the notes after the results.", "structure": {"cell": {"a": 11.705, "b": 11.533, "c": 8.105, "beta": 90.77}, "sites": [["Pb", "4a", -0.0133, 0.0025, -0.0033], ["Pb", "4a", 0, 0.4952, 1], ["Pb", "4a", 0.2409, 0.2572, 0.0017], ["Pb", "4a", 0.2436, 0.2557, 0.4918], ["Zr", "4a", 0.0159, 0.2474, 0.7294], ["Zr", "4a", 0.2653, 0.0022, 0.2283], ["Ti", "4a", 0.0086, 0.246, 0.2319], ["Ti", "4a", 0.2611, 0.4982, 0.2378], ["O", "4a", 0.0338, 0.2599, 0.9815], ["O", "4a", 0.0393, 0.2432, 0.4643], ["O", "4a", 0.1518, 0.1338, 0.2075], ["O", "4a", 0.1592, 0.3785, 0.7105], ["O", "4a", 0.1631, 0.3767, 0.2227], ["O", "4a", 0.1607, 0.1377, 0.7253], ["O", "4a", 0.2842, 0.4972, 0.9678], ["O", "4a", 0.2923, 0.0151, 0.4749], ["O", "4a", 0.4057, 0.3729, 0.7128], ["O", "4a", 0.4068, 0.1192, 0.2029], ["O", "4a", 0.4039, 0.3874, 0.2187], ["O", "4a", 0.4163, 0.1241, 0.729]], "relaxed_in": "r²SCAN", "starting_structure": "a calculated one from the Open Quantum Materials Database"}, "values": {"filled_shells": {"Pb 6s": {"electrons_per_atom": 1.8, "centre_eV": -5.49, "lower_mark_eV": -7.3, "upper_mark_eV": -0.7}, "Pb 6p": {"electrons_per_atom": 0.9, "centre_eV": -3.09, "lower_mark_eV": -4.5, "upper_mark_eV": -1.1}, "Zr 4d": {"electrons_per_atom": 1.8, "centre_eV": -3.44, "lower_mark_eV": -5.6, "upper_mark_eV": -1.6}, "Ti 3d": {"electrons_per_atom": 2.0, "centre_eV": -3.19, "lower_mark_eV": -4.9, "upper_mark_eV": -1.5}, "O 2p": {"electrons_per_atom": 4.9, "centre_eV": -2.38, "lower_mark_eV": -4.4, "upper_mark_eV": -0.8}}, "shares_within_0.3_eV_of_the_valence_band_top_percent": {"O 2p": 70, "Pb 6s": 22, "Pb 6p": 4, "Ti 3d": 1, "Zr 4d": 1, "the rest": 2}, "shares_within_0.3_eV_of_the_conduction_band_bottom_percent": {"Ti 3d": 77, "O 2p": 10, "Pb 6p": 6, "Zr 4d": 5, "the rest": 3}, "shares_of_the_highest_filled_state_percent": {"O 2p": 70, "Pb 6s": 24, "Pb 6p": 4, "Ti 3d": 1, "the rest": 2}, "shares_of_the_lowest_empty_state_percent": {"Ti 3d": 68, "Pb 6p": 11, "O 2p": 10, "Zr 4d": 8, "the rest": 4}}, "ground_state": {"method": "r²SCAN", "program": "our DFT code", "energy_above_hull_meV_per_atom": 31, "magnetic_order": "none"}, "notes_on_the_results": {"notes": ["The remaining notes are on the crystal's structure and ground state.", "Another structure of this formula, one from the Materials Project in space group P4mm, lies 10 meV per atom below the crystal.", "The ground state's band edges weren't searched for again with spin–orbit coupling, so its gap with that may be too wide."]}, "run_times": {"this_property": ["Our DFT code, r²SCAN single point with density of states (40 atoms, 3×3×3 k-mesh, 7×7×7 k-mesh for the density of states): 4.2 min on 16 vCPUs (AMD EPYC)."]}}